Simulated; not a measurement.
{"formula": "Mg4AuSn2", "space_group": "Cmmm", "property": "orbital make-up of the electronic states", "method": {"name": "r²SCAN, with Löwdin's projections of the states", "program": "our DFT code", "known_error": "In our tests on 61 crystals, our DFT code and VASP agreed within 0.05 eV on a centre and 1 point on a share nine times in ten, but another choice of orbitals often changes a share by 10 to 60% of itself, and typically moves a centre by 0.1 eV, or by 0.3 for an early metal's d and 0.7 for a metal's p."}, "notes": ["Our DFT code projects the states on free atoms' orbitals, made orthogonal by Löwdin's method, and our own script averages over energy, so counts and shares are approximate.", "A shell's centre is the mean energy of the middle 80% of its filled states, over all its element's atoms, and its marks are the means around their 10% and 90% points. Its count includes its share of the bonds, so a formally empty shell has one too.", "Energies are from the Fermi level, and states are counted down to −12 eV, or −17 for Sn 5s and Sn 5p. A shell may have gaps between its marks, so its centre is a mean and needn't be a level. Weight in a distant band can pull a mark far out, and the centre too.", "Densities of states are of both spins, and are converged to about 5%, except beside narrow peaks and in dips. Those at the Fermi level are averaged over about 0.1 eV, so beside a steep edge they take in its tail.", "The rest of the states lies in shells that aren't named, such as most elements' outer s, or in no orbital, as between the atoms. Most metals' empty p shells aren't projected on, so their neighbours' counts and shares take in part of that weight.", "These states are calculated without spin–orbit coupling, which would split Au 5d and Sn 5p."], "values": {"filled_shells": {"Au 5d": {"electrons_per_atom": 9.8, "centre_eV": -5.01, "lower_mark_eV": -5.5, "upper_mark_eV": -4.2}, "Sn 5s": {"electrons_per_atom": 1.8, "centre_eV": -7.2, "lower_mark_eV": -9.1, "upper_mark_eV": -2.6}, "Sn 5p": {"electrons_per_atom": 3.7, "centre_eV": -2.53, "lower_mark_eV": -5.8, "upper_mark_eV": -0.5}}, "states_at_the_fermi_level_per_eV_per_atom": 0.36, "mean_states_per_eV_per_atom_in_ranges_from_the_fermi_level": {"−1.5 to 0 eV": 0.41, "−0.3 to 0 eV": 0.41, "0 to 0.3 eV": 0.36, "0 to 1.5 eV": 0.28}, "shares_at_the_fermi_level_percent": {"Sn 5p": 56, "Sn 5s": 3, "Au 5d": 2, "the rest": 38}, "states_at_the_fermi_level_per_eV_per_atom_of_its_element": {"Au 5d": 0.057, "Sn 5s": 0.042, "Sn 5p": 0.7}}, "structure": {"cell": {"a": 8.168, "b": 8.445, "c": 4.579}, "sites": [["Mg", "4e", 0.25, 0.25, 0], ["Mg", "4h", 0.1918, 0, 0.5], ["Au", "2a", 0, 0, 0], ["Sn", "4j", 0, 0.3145, 0.5]], "relaxed_in": "r²SCAN", "starting_structure": "a calculated one from the Alexandria database"}, "ground_state": {"method": "r²SCAN", "program": "our DFT code", "energy_above_hull_meV_per_atom": 142, "magnetic_order": "none"}, "notes_on_the_results": {"notes": ["Within 1.5 eV of the Fermi level the density of states, per eV and atom and averaged over about 0.1 eV, is highest (0.47) at −1.05 eV. Within 1.5 eV of the Fermi level it is lowest (0.20) at +1.00 eV."]}, "run_times": {"this_property": ["Our DFT code, r²SCAN single point with density of states (7 atoms, 288 k-points, 1,694-point k-mesh for the density of states): 10 s on 16 vCPUs (AMD EPYC)."]}}